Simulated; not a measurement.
{"formula": "Rb2Pd(NO2)2Cl2", "space_group": "Cmce", "property": "Seebeck coefficient against doping and temperature", "of": {"carriers": "holes"}, "method": {"name": "Boltzmann equation at a constant relaxation time, on HSE06's bands with spin–orbit coupling, as our own script fitted them to its levels and r²SCAN's", "program": "The DFT code and BoltzTraP2 26.3.1", "known_error": "In our only tests with gaps over 1 eV in r²SCAN, on three oxides and TiCoSb, whose gaps reach 2.2 eV, it fell short of all 14 measured coefficients, typically by a third."}, "notes": ["BoltzTraP2 interpolated the bands from 224 k-points that symmetry leaves distinct, and misses further points near the edges by about 4 meV.", "Each mass is that of one parabolic band with as many holes and the same conductivity or Seebeck coefficient.", "While one sign of carrier conducts, the coefficient depends on how the relaxation time changes with energy, and not on its length. The second set of values has scattering in proportion to the density of states, which in doped crystals missed measurements by more, nearly always falling short, and sometimes had the wrong sign.", "The highest power factor is sought among the dopings of 10¹⁷ to 10²¹ per cm³ that give the coefficient the carriers' own sign, and leave the Fermi level within 0.5 eV of the gap.", "Doping only moves the Fermi level in the static crystal's bands, which is crude at 10²¹ per cm³. Phonon drag and polarons are left out, and whether the crystal can be so doped or so heated isn't calculated.", "The remaining notes are on the crystal's structure and ground state.", "In our tests on compounds of Rh, Ir, Pd, Pt or Au with oxygen or a halogen, the gap in r²SCAN was typically 30 to 50% narrower than HSE06's, which may itself be too wide."], "caution": "Some of these results are doubtful; see the notes after them.", "structure": {"cell": {"a": 15.186, "b": 7.646, "c": 7.745}, "sites": [["Rb", "8d", 0.3632, 0, 0], ["Pd", "4a", 0, 0, 0], ["N", "8d", 0.1332, 0, 0], ["Cl", "8f", 0, 0.2146, 0.2151], ["O", "16g", 0.1741, 0.104, 0.9075]], "relaxed_in": "r²SCAN", "starting_structure": "a measured one from the Crystallography Open Database"}, "values": {"net_doping_per_cm3": [1e+18, 1e+19, 1e+20, 1e+21], "seebeck_coefficient_microvolt_per_K": {"300 K": [693, 495, 296, 97], "600 K": [744, 545, 346, 138], "900 K": [765, 566, 367, 157]}, "seebeck_coefficient_with_scattering_by_density_of_states_microvolt_per_K": {"300 K": [706, 509, 314, 124], "600 K": [773, 575, 376, 162], "900 K": [788, 589, 389, 173]}, "seebeck_coefficient_by_axis_microvolt_per_K": {"a": {"300 K": [586, 387, 183, -62], "600 K": [618, 419, 218, 1], "900 K": [643, 444, 244, 39]}, "b": {"300 K": [700, 502, 302, 98], "600 K": [747, 549, 349, 140], "900 K": [767, 568, 369, 159]}, "c": {"300 K": [701, 503, 304, 99], "600 K": [747, 548, 348, 138], "900 K": [766, 567, 368, 157]}}, "conductivity_over_relaxation_time_1e18_per_ohm_m_s": {"300 K": [0.0089, 0.089, 0.91, 11], "600 K": [0.011, 0.11, 1.1, 13], "900 K": [0.012, 0.12, 1.2, 14]}, "conductivity_over_relaxation_time_by_axis_1e18_per_ohm_m_s": {"a": {"300 K": [0.0017, 0.017, 0.15, 0.32], "600 K": [0.00082, 0.0081, 0.074, 0.28], "900 K": [0.00051, 0.0051, 0.048, 0.23]}, "b": {"300 K": [0.012, 0.12, 1.3, 17], "600 K": [0.016, 0.16, 1.6, 19], "900 K": [0.018, 0.18, 1.8, 21]}, "c": {"300 K": [0.013, 0.13, 1.3, 17], "600 K": [0.016, 0.16, 1.6, 19], "900 K": [0.018, 0.18, 1.9, 21]}}, "fermi_level_below_the_valence_band_top_eV": {"300 K": [-0.14, -0.08, -0.02, 0.09], "600 K": [-0.33, -0.21, -0.08, 0.08], "900 K": [-0.52, -0.34, -0.16, 0.07]}, "conductivity_mass_in_electron_masses": {"300 K": [3.2, 3.2, 3.1, 2.5], "600 K": [2.6, 2.6, 2.5, 2.2], "900 K": [2.3, 2.3, 2.3, 2.0]}, "seebeck_mass_in_electron_masses": {"300 K": [4.7, 4.7, 4.6, 3.5], "600 K": [3.5, 3.5, 3.4, 2.7], "900 K": [2.7, 2.7, 2.7, 2.2]}, "highest_power_factor_over_relaxation_time_1e10_W_per_m_K2_s": {"300 K": 12, "600 K": 25, "900 K": 35}, "doping_at_that_power_factor_per_cm3": {"300 K": 5e+20, "600 K": 7e+20, "900 K": 8e+20}, "seebeck_coefficient_at_that_power_factor_microvolt_per_K": {"300 K": 154, "600 K": 167, "900 K": 176}, "gap_of_these_bands_eV": 3.2}, "ground_state": {"method": "r²SCAN", "program": "dft", "energy_above_hull_meV_per_atom": 48, "magnetic_order": "none"}, "notes_on_the_results": {"notes": ["The bands are r²SCAN's, corrected by a fit to HSE06's own levels at 62 k-points. Near the edges the fit misses a point that is left out of it by about 22 meV, on average.", "The bands have a gap of 3.20 eV, against a gap of 1.96 eV in r²SCAN with spin–orbit coupling.", "Within 0.3 eV of their top, the valence bands have maxima at the zone-boundary point k = (1, 0, 0) (one valley). Here k is in the reciprocal axes of the conventional cell. Near the conduction band's bottom the fit misses one of HSE06's own levels by 123 meV. Valleys with a barrier of under 15 meV between them count as one.", "The values without an axis are for grains of all orientations side by side. It can conduct under 5% as well along a as it does at best, so the coefficient there is of little use."]}, "run_times": {"this_property": ["r²SCAN+SOC single point with band energies, 7 runs (22 atoms, 3×3×3 k-mesh): from 21 s (bands at 8 k-points) to 97 s (bands at 82 k-points) on 16 vCPUs, summing to 5.5 min.", "Gaussian-process model of a hybrid's correction to the bands, 5 runs: 1 to 3 s each on 4 vCPUs (Intel Xeon), summing to 9 s.", "HSE06+SOC single point with band energies, 9 runs (22 atoms, 3×3×3 k-mesh, bands at 6 k-points, light settings): 1.9 to 4.0 min each on 16 vCPUs (AMD EPYC), summing to 25 min.", "BoltzTraP2, band interpolation and Boltzmann transport (22 atoms, 12 bands, 224 irreducible k-points): 4 s on 4 vCPUs (Intel Xeon).", "BoltzTraP2, band interpolation and search for valleys (22 atoms, 12 bands, 224 irreducible k-points): 2 s on 4 vCPUs (Intel Xeon).", "Together these used 8.2 vCPU-hours."]}}